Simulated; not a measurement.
{"formula": "Zr2TcPd", "space_group": "Fm-3m", "property": "optical response and colour of a metal", "method": {"name": "r²SCAN", "program": "dft", "known_error": "In our tests on 21 metals, its reflectance near 633 nm missed the measured one by 4 percentage points in the median, but by 19 to 28 in copper, TiN and AuAl₂, and in an earlier test by 38 in VN."}, "notes": ["The spectrum is that of independent particles, without local fields or spin–orbit coupling. The free electrons' damping isn't calculated, but taken as 0.1 eV. The transitions between bands are smeared by 0.1 eV, and their lifetimes, which would smooth peaks and dips, are left out.", "A reflectance is a flat surface's at normal incidence, and the colour is that of its mirror reflection in daylight. They and ε are means over polarisations. The film is free-standing and has that mean ε, and the sunlight is AM1.5G. The sphere is far smaller than the wavelength, and a value for a range is a mean over photon energy. The dip is the lowest clear local minimum from 390 to 750 nm, and its place is only rough.", "The lowest plasmon is taken as the first energy at which ε₁ rises through zero with an ε₂ under 2, or under 5 if that zero is sharp. The strongest peak of energy loss can lie far higher. Over 8 eV ε₁ often grazes zero, so the plasmon can be many eV wide, and another zero could have counted. Its energy hasn't been tested against measurement."], "values": {"unscreened_plasma_energy_of_free_electrons_eV": 5.25, "lowest_plasmon_eV": 11.22, "interband_onset_eV": null, "reflectance_percent": {"450 nm": 48, "550 nm": 52, "633 nm": 58, "650 nm": 58}, "permittivity_at_633_nm": {"ε1": -2.7, "ε2": 23}, "dip_in_reflectance": {"wavelength_nm": 420, "reflectance_percent": 46}, "interband_ε2": {"0.5 eV": 34, "0.75 eV": 31, "1 eV": 39, "1.25 eV": 44, "1.5 eV": 30, "2 eV": 22, "3 eV": 16, "5 eV": 9.2}, "plasmonic_quality_−ε1/ε2_at_633_nm": 0.12, "colour_CIELAB": {"L*": 78, "a*": 3, "b*": 5, "C*": 6}, "sunlight_absorbed_by_an_opaque_piece_percent": 40, "daylight_through_a_10_nm_film_percent": 24, "absorption_of_a_small_sphere_in_water_um2_per_um3": {"400 to 700 nm": 14, "700 to 1350 nm": 4.4}, "mean_interband_ε2_from_800_to_2500_nm": 37}, "structure": {"cell": {"a": 6.608}, "sites": [["Zr", "8c", 0.25, 0.25, 0.25], ["Tc", "4a", 0, 0, 0], ["Pd", "4b", 0.5, 0.5, 0.5]], "relaxed_in": "r²SCAN", "starting_structure": "a calculated one from the Materials Project"}, "ground_state": {"method": "r²SCAN", "program": "dft", "energy_above_hull_meV_per_atom": 65, "magnetic_order": "none"}, "notes_on_the_results": {"notes": ["The mean ε₁ first rises through zero at 0.87 eV, but with an ε₂ of 37 that is too damped to count as a plasmon. The lowest zero that is sharp, or has little loss, is the plasmon at 11.22 eV.", "Up to 8 eV, the mean ε₂ of the transitions between bands has local peaks of 46 at 1.2 eV, 21 at 3.4 eV and 13 at 5.4 eV. It is already over 1 at 0.3 eV, the lowest energy that is looked at, so no onset is given. A clear window, in which it stays under 1 just above the plasmon, is looked for only where the plasmon lies under 5 eV.", "The absorption of a small sphere of it in water has no strong, clear peak between 0.5 and 5 eV, but rises to 58 μm² per μm³ by 5 eV. The sphere's plasmon needs ε₁ near −3.5 and a small ε₂.", "The remaining notes are on the crystal's structure and ground state.", "The crystal lies 65 meV per atom above another structure of this formula, one from OQMD in space group P4/mmm."]}, "run_times": {"this_property": ["r²SCAN single point with independent-particle optics (4 atoms, 9×9×9 k-mesh, 72 bands, k·p interpolation between the k-points): 17 s on 4 vCPUs (AMD EPYC)."]}}